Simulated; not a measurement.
{"formula": "C26H22Br2N2O4", "space_group": "P-1", "property": "effective masses", "method": {"name": "r²SCAN+rVV10 without spin–orbit coupling or phonons, as the bare bands' conductivity masses, averaged over each edge's carriers at 300 K", "program": "The DFT code and BoltzTraP2 26.3.1"}, "notes": ["A carrier's mass is the harmonic mean over directions.", "The distance to the next band is the least at one k-point, among the states within 0.1 eV of the edge.", "Values are capped at 50 mₑ. A heavier mass is only rough, and the interpolation's noise can make it far too light.", "Coordinates of k are in the reciprocal axes of the conventional cell.", "The remaining notes are on the crystal's structure and ground state.", "In a crystal of molecules, the gap in r²SCAN+rVV10 was typically 35 to 45% narrower than by G₀W₀ in our tests."], "structure": {"cell": {"a": 6.992, "b": 7.424, "c": 11.077, "alpha": 95.22, "beta": 93.64, "gamma": 103.07}, "sites": [["C", "2i", 0.0036, 0.1484, 0.1379], ["C", "2i", 0.0509, 0.5822, 0.9687], ["C", "2i", 0.0758, 0.2891, 0.0655], ["C", "2i", 0.1178, 0.0271, 0.1682], ["C", "2i", 0.1814, 0.5356, 0.6405], ["C", "2i", 0.2638, 0.299, 0.0274], ["C", "2i", 0.2819, 0.4101, 0.6843], ["C", "2i", 0.2902, 0.6971, 0.6016], ["C", "2i", 0.369, 0.1722, 0.0624], ["C", "2i", 0.4018, 0.6839, 0.2626], ["C", "2i", 0.4084, 0.3925, 0.3541], ["C", "2i", 0.487, 0.4456, 0.6881], ["C", "2i", 0.4943, 0.735, 0.6029], ["H", "2i", 0.0224, 0.5067, 0.6391], ["H", "2i", 0.0674, 0.9161, 0.2243], ["H", "2i", 0.1093, 0.5341, 0.8855], ["H", "2i", 0.1416, 0.8669, 0.8293], ["H", "2i", 0.1773, 0.6644, 0.0288], ["H", "2i", 0.2, 0.2834, 0.7155], ["H", "2i", 0.2493, 0.366, 0.3519], ["H", "2i", 0.329, 0.4021, 0.9695], ["H", "2i", 0.4246, 0.1381, 0.4285], ["H", "2i", 0.4236, 0.9095, 0.1837], ["H", "2i", 0.5158, 0.1776, 0.034], ["O", "2i", 0.2223, 0.6574, 0.2618], ["O", "2i", 0.4872, 0.1732, 0.7821], ["N", "2i", 0.2984, 0.0382, 0.1313], ["Br", "2i", 0.1564, 0.874, 0.546]], "relaxed_in": "r²SCAN+rVV10", "starting_structure": "a measured one from the Crystallography Open Database"}, "values": {"electron_mass_mₑ": 4.1, "electron_masses_by_direction_mₑ": {"at 16° from [1−11]": 1.8, "at 21° from [110]": 8.3, "at 6° from [10−1]": 18}, "electron_density_of_states_mass_mₑ": 6.1, "effective_density_of_conduction_states_at_300_K_per_cm3": 3.8e+20, "conduction_bottom_at": "zone-boundary point k = (0, 0.5, 0)", "distance_to_the_next_conduction_band_eV": 0.0, "hole_mass_mₑ": 3.8, "hole_masses_by_direction_mₑ": {"at 6° from [1−10]": 1.4, "at 12° from [110]": 24, "at 2° from c": "over 50"}, "hole_density_of_states_mass_mₑ": 6.3, "effective_density_of_valence_states_at_300_K_per_cm3": 3.9e+20, "valence_top_at": "zone-boundary point k = (0, 0, 0.5)", "distance_to_the_next_valence_band_eV": 0.24}, "ground_state": {"method": "r²SCAN+rVV10", "program": "dft", "energy_above_hull_meV_per_atom": 229, "magnetic_order": "none"}, "notes_on_the_results": {"notes": ["Holes, whose edge lies at the zone-boundary point k = (0, 0, 0.5): 1.36 mₑ at 6° from [1−10], 24.5 at 12° from [110] and 84 at 2° from c, with a harmonic mean of 3.80. Their density-of-states mass, with all bands and valleys, is 6.27 mₑ. At the edge's own wavevector, the next band lies 0.51 eV lower. Among the states within 0.1 eV of the edge, that vertical distance falls to about 0.24 eV."], "on_the_method": {"known_error": "We have no test on crystals of molecules or on bands as narrow as its electrons' and holes', whose masses depend strongly on the functional, and whose real carriers often hop as small polarons."}}, "run_times": {"this_property": ["r²SCAN+rVV10 single point with band energies, 7 runs (56 atoms, 18 k-points): from 5 s (bands at 1 k-point) to 71 s (bands at 320 k-points) on 16 vCPUs, summing to 4.5 min.", "BoltzTraP2, band interpolation and Boltzmann transport (56 atoms, 8 bands, 646 irreducible k-points): 24 s on 4 vCPUs (AMD EPYC).", "Together these used 73 vCPU-minutes."]}}